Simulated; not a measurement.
{"stack_from_the_bottom_up": "W(110) | Mo-terminated Mo3Si(001)", "subject": "The electrical resistance and the adhesion of a clean, sharp join of two conductors, as at the floor of a via in a chip's wiring.", "series": ["Sharp joins with W(110) (what changes is the other conductor, and with it the match of the lattices)", "Sharp joins with Mo-terminated Mo3Si(001) (what changes is the other conductor, and with it the match of the lattices)"], "method": {"structure": "Plane-wave PAW r²SCAN in our DFT code, at 0 K, with a smooth cutoff centred on 450 eV and no spin–orbit coupling. The slab has 195 atoms and 143 Å², with vacuum beyond it and a dipole correction. Its crystals share one plane lattice, at which each bulk was relaxed along the normal. Each lead's outer planes keep that bulk's spacing, and the upper ones move as one block. The rest was relaxed with 6 k-points in the plane and 0.2 eV of Gaussian smearing, without spin.", "search": "The learned potentials PET-MAD-XS and PET-MAD proposed forms, in 1,035 relaxations and short anneals. Those varied each crystal's translation and twin, and the number of each lead's atoms at its face (by whole formula units), which come from or go to its bulk. The first, independent searches ended 0.00 and 0.17 J/m² over PET-MAD's lowest, and others went on from their forms, so a lower one may well exist. r²SCAN relaxed 6 forms, and the lowest is given, whose start PET-MAD had put 0.19 J/m² over its own. The potentials' search kept only forms whose leads stayed within 0.8 Å of their sites beneath their outermost atoms. This one went beyond that as r²SCAN relaxed it, so forms of its sort weren't searched, and a lower one may exist. Nor do the quoted tests of the relaxed depth cover such a form. The faces, their terminations and orientation, and the repeat were chosen, and not searched. Each material's atoms were kept near their own face, so deeper mixing and reaction weren't tried.", "resistance": "Landauer transmission at zero bias between two semi-infinite perfect crystals, from plane-wave PAW DFT in our DFT code, in r²SCAN, PBEsol, LAK (the meta-GGA of Lebeda, Aschebrock and Kümmel) and PBEsol+SOC (with spin–orbit coupling), all on one structure. The junction's potential comes from a slab of 433 atoms, with about 15 Å or more of each crystal, k-points that span 38 Å or more, a Gaussian smearing of 0.1 eV and no search for lower electronic states. Each crystal's potential comes from a bulk run of its own. The plane waves fade out smoothly around 450 eV in r²SCAN, 330 eV in PBEsol, 570 eV in LAK and 330 eV in PBEsol+SOC. The conductance per area, G, is averaged over the electrons' energies at 300 K, with the atoms at rest, and is summed over 42 inequivalent k-points in r²SCAN, on a fixed mesh of 10×8. With G₁ and G₂ the perfect crystals' ballistic conductances, the specific resistance is 1/G − (1/G₁ + 1/G₂)/2, a formula that takes the arriving electrons' directions to be randomised. 1 fΩ m² is 10⁻¹⁵ Ω m².", "adhesion": "The work of adhesion parts two materials. A bare lead is left with a perfect, pure face, for which any atoms come from or go to its bulk. The upper Mo3Si was also relaxed bare from its form in the stack, which ended 0.24 J/m² (4.5% of the work) over that face. Each half keeps the stack's plane lattice, and was shaken and relaxed by r²SCAN, with no search for reconstructions. The energies are single points with 12 k-points and 0.15 eV of smearing, extrapolated to none, each with a search for lower electronic states, which tries other magnetic orders in r²SCAN only. PBEsol and RPBE use r²SCAN's structures, scaled evenly to their own mean volume of the two leads."}, "checks_and_errors": {"resistance": "This method missed its lab check. On sharp joins of 27 pairs of elemental metals, the main method differed from the resistances measured in cold, mostly sputtered multilayers by a factor of 1.8 on average, with 16 too high, and several off by over threefold. A magnet counted by a quarter of the sum of its two spins' resistances. Without the 4 pairs that mix most in those samples the mean factor was 1.6. Where two pairs' measurements differ by over 75%, it ordered them rightly 83% of the time. Through a layer of h-BN it was many orders of magnitude under the one measurement, whose transferred sheet may not have been in clean contact. We found no usable measurement for a conducting liner, a residue or a compound's join. As a second code, SIESTA with TBtrans repeated 88 of our smaller junctions in PBEsol, on the same structures and by the same formula. Of those, 53 had a liner or residue, and 81 were drawn at random. It gave no result on 2 more. It hadn't finished 2 more. Our DFT code's whole resistance differed from SIESTA's by a median 1.9%, and by at most 17%.", "adhesion": "Works of adhesion missed our lab check, on 12 similar pairs, nearly all with Cu. Clean cells at 0 K differed from the measurements, most of which were made hot, by 99% of their size on average (10 too high).", "our_tests_of_these_stacks": "In 12 stacks, longer leads with refined k-points moved the resistance by under 4%, but by 9% through graphene. In eight, denser k-points moved the work by under 1%. Relaxing 4 Å more of each lead moved the work by up to 3%, and the resistance by up to 4% in six joins and by 5, 9 and 21% through three crystalline films. In 12 joins drawn at random, a search of twice the effort from another seed found a form over 0.01 J/m² lower once, by 0.02 J/m². Another orientation can change both values far more. ", "limits": "A real join is often rough, mixed or contaminated. A small repeat has no widely spaced misfit dislocations, and fixes the crystals' orientation and strain."}, "layers_in_r²SCAN": {"lower W": {"crystal": "bcc", "surface_cells": 20, "principal_strains_in_the_plane_percent": [1.7, -1.3], "strain_along_the_normal_percent": -0.1}, "upper Mo3Si": {"crystal": "A15", "surface_cells": 6, "principal_strains_in_the_plane_percent": [1.3, -1.6], "strain_along_the_normal_percent": 0.1, "least_angle_between_its_closest_rows_and_those_of_the_crystal_below_deg": 10}, "atoms_added_to_the_lower_and_the_upper_lead's_perfect_face": [-7, 0]}, "resistance": {"by_method": {"r²SCAN": {"specific_resistance_fOhm_m2": 1.78, "conductance_per_fOhm_m2": 0.3309, "perfect_crystal's_ballistic_conductance_per_fOhm_m2": {"lower W": 0.811, "upper Mo3Si": 0.803}, "percent_of_channels_reflected": {"lower W": 59.2, "upper Mo3Si": 58.8}, "percent_that_must_reflect_for_want_of_a_channel_at_the_same_wavevector_of_this_cell": {"lower W": 10.0, "upper Mo3Si": 9.0}, "change_in_the_resistance_on_every_other_k_point_percent": 0.5}, "PBEsol": {"specific_resistance_fOhm_m2": 1.69, "conductance_per_fOhm_m2": 0.3482, "perfect_crystal's_ballistic_conductance_per_fOhm_m2": {"lower W": 0.906, "upper Mo3Si": 0.794}, "percent_of_channels_reflected": {"lower W": 61.6, "upper Mo3Si": 56.1}, "percent_that_must_reflect_for_want_of_a_channel_at_the_same_wavevector_of_this_cell": {"lower W": 17.0, "upper Mo3Si": 5.0}, "change_in_the_resistance_on_every_other_k_point_percent": 0.5}, "LAK": {"specific_resistance_fOhm_m2": 1.94, "conductance_per_fOhm_m2": 0.3061, "perfect_crystal's_ballistic_conductance_per_fOhm_m2": {"lower W": 0.706, "upper Mo3Si": 0.812}, "percent_of_channels_reflected": {"lower W": 56.7, "upper Mo3Si": 62.3}, "percent_that_must_reflect_for_want_of_a_channel_at_the_same_wavevector_of_this_cell": {"lower W": 4.0, "upper Mo3Si": 16.0}, "change_in_the_resistance_on_every_other_k_point_percent": 0.0}, "PBEsol+SOC": {"specific_resistance_fOhm_m2": 1.8, "conductance_per_fOhm_m2": 0.3225, "perfect_crystal's_ballistic_conductance_per_fOhm_m2": {"lower W": 0.754, "upper Mo3Si": 0.785}, "percent_of_channels_reflected": {"lower W": 57.2, "upper Mo3Si": 58.9}, "percent_that_must_reflect_for_want_of_a_channel_at_the_same_wavevector_of_this_cell": {"lower W": 7.0, "upper Mo3Si": 11.0}, "change_in_the_resistance_on_every_other_k_point_percent": -0.5}}, "range_across_methods_as_percent_of_their_mean": 14.0, "what_it_adds_to_a_via_of_10_by_10_nm_in_r²SCAN_ohm": 17.8, "specific_resistance_if_the_join_scattered_every_electron_at_random_from_r²SCAN's_leads_fOhm_m2": 1.24}, "adhesion": {"lower W | upper Mo3Si": {"work_of_adhesion_J_m2": {"r²SCAN": 5.24, "PBEsol": 5.46, "RPBE": 4.6}, "work_functions_of_the_parted_faces_in_r²SCAN_eV": {"lower half": 4.83, "upper half": 4.01}}}, "other_low_forms": [{"r²SCAN_energy_over_the_given_form_J_m2": 0.128, "PBEsol_single_point_energy_over_the_given_form_J_m2": 0.113, "RPBE_single_point_energy_over_the_given_form_J_m2": 0.119, "atoms_added_to_the_lower_and_the_upper_lead's_perfect_face": [-6, 0], "r²SCAN_specific_resistance_fOhm_m2": 1.78, "doubts": ["Some of these results are doubtful; see the notes after them."], "notes": ["It's the lowest relaxed form whose leads are whole, and rebuilt ones that aren't listed may lie under it."], "notes_on_the_results": {"doubts": ["In r²SCAN: a crystal's potential in the slab strays from its bulk's by over 0.15 eV somewhere, so the slab may be too short."]}}, {"r²SCAN_energy_over_the_given_form_J_m2": 0.132, "atoms_added_to_the_lower_and_the_upper_lead's_perfect_face": [-6, 0], "r²SCAN_specific_resistance_fOhm_m2": 1.74, "doubts": ["Some of these results are doubtful; see the notes after them."], "notes": ["Its leads are whole."], "notes_on_the_results": {"doubts": ["In r²SCAN: a crystal's potential in the slab strays from its bulk's by over 0.15 eV somewhere, so the slab may be too short."]}}], "with_copper_for_comparison": {"Cu(111) | W(110)": {"specific_resistance_fOhm_m2": {"r²SCAN": 3.02, "PBEsol": 2.52, "LAK": 4.1, "PBEsol+SOC": 2.96}, "work_of_adhesion_J_m2": {"r²SCAN": 3.84, "PBEsol": 4.06, "RPBE": 3.1}}, "Cu(111) | Mo-terminated Mo3Si(001)": {"specific_resistance_fOhm_m2": {"r²SCAN": 1.91, "PBEsol": 1.9, "LAK": 1.9}, "work_of_adhesion_J_m2": {"r²SCAN": 3.56, "PBEsol": 3.83, "RPBE": 2.85}}}, "bonds_and_charges_in_r²SCAN": {"lower W | upper Mo3Si": {"spacing_of_the_two_first_layers_A": 0.25, "their_ranges_of_heights_A": [0.34, 0.4], "pairs_of_the_two_materials": {"W-Si": {"shortest_A": 2.52, "within_3.07_A": {"per_nm2": 6.3, "mean_A": 2.67}}, "W-Mo": {"shortest_A": 2.55, "within_3.48_A": {"per_nm2": 61.7, "mean_A": 2.95}}}, "atoms_at_the_interface": {"lower W": {"W": {"atoms": 13, "mean_bader_charge_e": -0.05}}, "upper Mo3Si": {"Mo": {"atoms": 7, "mean_bader_charge_e": 0.27}}}}, "the leads' deeper relaxed planes": {"lower W": {"W": {"atoms": 40, "mean_bader_charge_e": 0.01}}, "upper Mo3Si": {"Si": {"atoms": 12, "mean_bader_charge_e": -0.63}, "Mo": {"atoms": 35, "mean_bader_charge_e": 0.2}}}, "net_bader_charge_e_per_nm2": {"lower W": -0.4, "upper Mo3Si": 0.4}}, "notes": ["The first layers of the lower W and the upper Mo3Si interlock, with mean heights under 0.5 Å apart, so that interface has one mixed layer.", "The upper Mo3Si is partly rebuilt. In each repeat 2 Mo sites, up to 1.2 Å beneath its perfect face, have no such atom within 0.8 Å. The nearest Mo to the worst of them is 1.58 Å away, at about the same depth.", "In r²SCAN, PBEsol, LAK and PBEsol+SOC: a crystal's potential in the slab strays from its bulk's by over 0.15 eV somewhere, so the slab may be too short."], "structure": {"about": "The relaxed slab. Its first 40 atoms and its next 48 are perfect crystal, which the lower and the upper lead continue.", "cell_A": [[10.9492, 0.0, 0.0], [4.0138, 13.0211, 0.0], [0.0, 0.0, 34.0]], "atoms_A": [["W", 3.795, 5.208, 8.739], ["W", 2.956, 7.813, 8.739], ["W", 13.065, 10.417, 8.739], ["W", 8.212, 0.0, 8.739], ["W", 7.372, 2.604, 8.739], ["W", 6.533, 5.208, 8.739], ["W", 5.693, 7.813, 8.739], ["W", 4.853, 10.417, 8.739], ["W", 0.0, 0.0, 8.739], ["W", 10.11, 2.604, 8.739], ["W", 9.27, 5.208, 8.739], ["W", 8.43, 7.813, 8.739], ["W", 7.591, 10.417, 8.739], ["W", 2.737, 0.0, 8.739], ["W", 1.898, 2.604, 8.739], ["W", 12.007, 5.208, 8.739], ["W", 11.168, 7.813, 8.739], ["W", 10.328, 10.417, 8.739], ["W", 5.475, 0.0, 8.739], ["W", 4.635, 2.604, 8.739], ["W", 4.744, 6.511, 6.5], ["W", 3.905, 9.115, 6.5], ["W", 14.014, 11.719, 6.5], ["W", 9.161, 1.302, 6.5], ["W", 8.321, 3.906, 6.5], ["W", 7.482, 6.511, 6.5], ["W", 6.642, 9.115, 6.5], ["W", 5.802, 11.719, 6.5], ["W", 0.949, 1.302, 6.5], ["W", 11.058, 3.906, 6.5], ["W", 10.219, 6.511, 6.5], ["W", 9.379, 9.115, 6.5], ["W", 8.54, 11.719, 6.5], ["W", 3.686, 1.302, 6.5], ["W", 2.847, 3.906, 6.5], ["W", 2.007, 6.511, 6.5], ["W", 12.116, 9.115, 6.5], ["W", 11.277, 11.719, 6.5], ["W", 6.423, 1.302, 6.5], ["W", 5.584, 3.906, 6.5], ["Si", 7.199, 0.515, 22.456], ["Si", 4.888, 4.855, 22.456], ["Si", 13.525, 9.196, 22.456], ["Si", 11.518, 2.685, 22.456], ["Si", 9.206, 7.025, 22.456], ["Si", 6.894, 11.366, 22.456], ["Mo", 13.45, 11.906, 22.456], ["Mo", 7.125, 3.225, 22.456], ["Mo", 4.813, 7.566, 22.456], ["Mo", 2.806, 1.055, 22.456], ["Mo", 11.443, 5.395, 22.456], ["Mo", 9.131, 9.736, 22.456], ["Mo", 11.288, 10.825, 22.456], ["Mo", 4.962, 2.145, 22.456], ["Mo", 2.651, 6.485, 22.456], ["Mo", 4.658, 12.996, 22.456], ["Mo", 9.281, 4.315, 22.456], ["Mo", 6.969, 8.655, 22.456], ["Mo", 9.054, 12.451, 23.678], ["Mo", 2.728, 3.77, 23.678], ["Mo", 11.366, 8.11, 23.678], ["Mo", 9.359, 1.6, 23.678], ["Mo", 7.047, 5.94, 23.678], ["Mo", 4.735, 10.281, 23.678], ["Si", 10.21, 10.281, 24.901], ["Si", 3.884, 1.6, 24.901], ["Si", 12.522, 5.94, 24.901], ["Si", 14.528, 12.451, 24.901], ["Si", 8.203, 3.77, 24.901], ["Si", 5.891, 8.11, 24.901], ["Mo", 6.623, 1.601, 24.901], ["Mo", 4.311, 5.942, 24.901], ["Mo", 12.948, 10.282, 24.901], ["Mo", 10.942, 3.771, 24.901], ["Mo", 8.63, 8.112, 24.901], ["Mo", 6.318, 12.452, 24.901], ["Mo", 11.79, 12.45, 24.901], ["Mo", 5.464, 3.769, 24.901], ["Mo", 3.152, 8.109, 24.901], ["Mo", 1.145, 1.599, 24.901], ["Mo", 9.783, 5.939, 24.901], ["Mo", 7.471, 10.279, 24.901], ["Mo", 9.054, 12.451, 26.124], ["Mo", 2.728, 3.77, 26.124], ["Mo", 11.366, 8.11, 26.124], ["Mo", 9.359, 1.6, 26.124], ["Mo", 7.047, 5.94, 26.124], ["Mo", 4.735, 10.281, 26.124], ["W", 8.279, 3.906, 15.261], ["W", 9.439, 9.116, 15.604], ["W", 0.995, 1.331, 15.359], ["W", 3.75, 1.319, 15.277], ["W", 4.672, 6.438, 15.411], ["W", 11.344, 11.807, 15.458], ["W", 6.45, 1.349, 15.346], ["W", 12.87, 6.45, 15.325], ["W", 5.563, 3.878, 15.34], ["W", 3.879, 9.122, 15.489], ["W", 14.115, 11.775, 15.383], ["W", 11.036, 3.894, 15.341], ["W", 10.208, 6.485, 15.402], ["W", 1.913, 2.61, 13.188], ["W", 12.013, 5.192, 13.186], ["W", 11.159, 7.835, 13.216], ["W", 10.323, 10.412, 13.286], ["W", 9.498, 12.985, 13.206], ["W", 4.623, 2.62, 13.168], ["W", 3.771, 5.202, 13.201], ["W", 2.96, 7.819, 13.204], ["W", 13.054, 10.414, 13.232], ["W", 8.241, 0.0, 13.226], ["W", 7.387, 2.588, 13.166], ["W", 6.528, 5.243, 13.195], ["W", 5.699, 7.819, 13.258], ["W", 4.858, 10.408, 13.211], ["W", -0.004, 0.008, 13.208], ["W", 10.1, 2.591, 13.187], ["W", 9.254, 5.23, 13.175], ["W", 8.408, 7.828, 13.301], ["W", 7.617, 10.406, 13.291], ["W", 6.768, 13.0, 13.189], ["W", 2.846, 3.907, 10.969], ["W", 2.004, 6.518, 10.972], ["W", 12.112, 9.124, 10.997], ["W", 11.281, 11.713, 10.987], ["W", 6.421, 1.293, 10.977], ["W", 5.589, 3.91, 10.97], ["W", 4.741, 6.515, 10.977], ["W", 3.907, 9.112, 10.993], ["W", 14.015, 11.712, 10.977], ["W", 9.165, 1.295, 10.975], ["W", 8.32, 3.914, 10.96], ["W", 7.478, 6.527, 10.991], ["W", 6.65, 9.115, 11.001], ["W", 5.806, 11.707, 10.996], ["W", 0.958, 1.299, 10.97], ["W", 11.052, 3.905, 10.967], ["W", 10.218, 6.526, 10.992], ["W", 9.374, 9.116, 11.004], ["W", 8.547, 11.701, 10.997], ["W", 3.69, 1.289, 10.965], ["Mo", 8.539, 11.718, 15.667], ["Mo", 2.842, 3.863, 15.831], ["Mo", 12.142, 9.081, 15.534], ["Mo", 9.175, 1.373, 15.804], ["Mo", 7.483, 6.484, 15.677], ["Mo", 5.807, 11.725, 15.436], ["Si", 7.146, 0.482, 17.637], ["Si", 4.927, 4.878, 17.619], ["Si", 13.513, 9.187, 17.73], ["Si", 11.5, 2.668, 17.6], ["Si", 9.241, 6.935, 17.687], ["Si", 6.87, 11.444, 17.714], ["Mo", 13.12, 11.801, 17.732], ["Mo", 7.149, 3.175, 17.654], ["Mo", 5.254, 7.654, 17.678], ["Mo", 2.688, 1.037, 17.651], ["Mo", 11.633, 5.35, 17.658], ["Mo", 7.751, 8.99, 17.759], ["Mo", 10.747, 10.658, 17.717], ["Mo", 4.903, 2.179, 17.666], ["Mo", 2.886, 6.571, 17.691], ["Mo", 4.429, 13.0, 17.673], ["Mo", 9.355, 4.328, 17.637], ["Mo", 6.537, 9.102, 15.512], ["Mo", 8.984, 12.457, 18.68], ["Mo", 2.753, 3.774, 18.683], ["Mo", 11.342, 8.101, 18.532], ["Mo", 9.306, 1.579, 18.69], ["Mo", 7.112, 5.967, 18.684], ["Mo", 4.767, 10.269, 18.43], ["Si", 10.191, 10.262, 20.113], ["Si", 3.857, 1.6, 20.034], ["Si", 12.55, 5.957, 20.028], ["Si", 14.488, 12.417, 20.038], ["Si", 8.213, 3.769, 20.031], ["Si", 5.936, 8.148, 20.049], ["Mo", 6.589, 1.587, 20.035], ["Mo", 4.374, 5.956, 20.035], ["Mo", 12.918, 10.256, 20.041], ["Mo", 10.956, 3.756, 20.03], ["Mo", 8.666, 8.102, 20.091], ["Mo", 6.258, 12.449, 20.047], ["Mo", 11.714, 12.433, 20.048], ["Mo", 5.483, 3.784, 20.029], ["Mo", 3.191, 8.121, 20.035], ["Mo", 1.109, 1.601, 20.032], ["Mo", 9.83, 5.938, 20.041], ["Mo", 7.454, 10.301, 20.09], ["Mo", 9.012, 12.456, 21.167], ["Mo", 2.737, 3.779, 21.174], ["Mo", 11.385, 8.095, 21.118], ["Mo", 9.34, 1.589, 21.175], ["Mo", 7.078, 5.944, 21.168], ["Mo", 4.727, 10.283, 21.097]]}, "run_times": ["r²SCAN relaxation of a bulk crystal, in our DFT code (1 atoms): 5 s on 8 vCPUs (AMD EPYC).", "r²SCAN relaxation of a bulk crystal, in our DFT code (8 atoms): 6 s on 16 vCPUs (AMD EPYC).", "r²SCAN relaxation of the bulk crystals on their common plane lattice, in our DFT code (8 atoms): 71 s on 16 vCPUs (Intel Xeon 6975P-C).", "search for the stack's forms with the learned potentials PET-MAD-XS and PET-MAD, 4 runs (196 to 197 atoms): 1,951 to 2,798 s each on 16 vCPUs (AMD EPYC).", "r²SCAN relaxation of the stack, in our DFT code, 6 runs (195 to 197 atoms): 689 to 4,235 s each on 32 vCPUs (AMD EPYC, AMD EPYC 9755, Intel Xeon).", "r²SCAN single point of a strained bulk crystal, in our DFT code (1 atoms): 61 s on 16 vCPUs (Intel Xeon).", "r²SCAN single point, in our DFT code, 3 runs (102 to 196 atoms): 1,095 to 6,712 s each on 32 vCPUs (AMD EPYC, Intel Xeon).", "r²SCAN single point, in our DFT code, in which at least one calculation stopped for want of memory: 2,147 s on 32 vCPUs (AMD EPYC 9755).", "r²SCAN single point, in our DFT code, 2 runs (100 to 196 atoms): 48 to 105 s each on one H100.", "r²SCAN relaxation of one of the parted halves, in our DFT code, 3 runs (100 to 102 atoms): 141 to 582 s each on 16 vCPUs (AMD EPYC, Intel Xeon).", "r²SCAN single point, in our DFT code, in which at least one calculation stopped for want of memory, 2 runs: 623 to 1,051 s each on 16 vCPUs (AMD EPYC, Intel Xeon).", "PBEsol relaxation of a bulk crystal, in our DFT code (1 atoms): 4 s on 8 vCPUs (AMD EPYC).", "PBEsol relaxation of a bulk crystal, in our DFT code (8 atoms): 8 s on 16 vCPUs (AMD EPYC).", "PBEsol single point, in our DFT code, 2 runs (100 to 102 atoms): 674 to 1,734 s each on 16 vCPUs (AMD EPYC, Intel Xeon).", "RPBE relaxation of a bulk crystal, in our DFT code (1 atoms): 5 s on 8 vCPUs (AMD EPYC).", "RPBE relaxation of a bulk crystal, in our DFT code (8 atoms): 9 s on 16 vCPUs (AMD EPYC).", "RPBE single point, in our DFT code, in which at least one calculation stopped for want of memory: 653 s on 16 vCPUs (Intel Xeon).", "RPBE single point, in our DFT code, 3 runs (100 to 196 atoms): 37 to 59 s each on one H100.", "RPBE single point, in our DFT code (102 atoms): 724 s on 16 vCPUs (AMD EPYC).", "PBEsol single point, in our DFT code, 2 runs (195 to 196 atoms): 51 to 55 s each on one H100.", "PBEsol single point of a strained bulk crystal, in our DFT code (1 atoms): 60 s on 16 vCPUs (Intel Xeon).", "RPBE single point of a strained bulk crystal, in our DFT code (1 atoms): 35 s on 16 vCPUs (Intel Xeon).", "r²SCAN transmission in our DFT code, 3 runs (433 to 434 atoms): 336 to 348 s each on one H100.", "PBEsol transmission in our DFT code (433 atoms): 331 s on one H100.", "LAK transmission in our DFT code (433 atoms): 813 s on one H100.", "transmission in our DFT code, with no result as it ran out of memory: 195 s on one H100.", "PBEsol+SOC transmission in our DFT code, in which at least one calculation stopped for want of memory: 4 s on 32 vCPUs (Intel Xeon).", "PBEsol+SOC transmission in our DFT code (433 atoms): 1,788 s on one H100."]}